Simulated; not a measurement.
{"material": "amorphous Bi₆₁Ta₃₉ oxide", "nominal_atomic_percent": {"Bi": 21.11, "O": 65.4, "Ta": 13.49}, "how_its_cells_were_made": "The learned potential PET-MAD-S 1.6 cooled 6 melts of about 99 atoms (starting temperature 4200 to 4500 K) at 92 to 98 K/ps, with its pressure corrected to DFT's, to 45% of their starting temperature, and then to 300 K in a few ps. VASP, in r²SCAN+rVV10 without spin, then relaxed each glass's atoms and volume at 0 K. Springs kept the hot anions from pairing. So fast a quench leaves more disorder than a real glass has, and the composition may really crystallise or unmix.", "cell": "Number 2 of 6. One cell's values scatter about the glass's.", "atoms_in_the_cell": {"Bi": 21, "O": 64, "Ta": 13}, "structure": {"method": "A learned potential's quench, last relaxed in r²SCAN+rVV10 by our DFT code.", "cubic_cell_side_angstrom": 11.588, "positions_angstrom": {"Bi": [[3.52, 8.94, 10.97], [10.0, 11.13, 1.3], [5.51, 10.93, 5.09], [7.38, 5.94, 8.78], [3.5, 0.3, 8.25], [1.81, 0.29, 3.16], [3.42, 8.27, 2.95], [2.14, 6.94, 8.31], [8.07, 8.02, 5.22], [10.92, 5.86, 10.41], [1.01, 3.66, 7.76], [9.31, 4.53, 5.3], [4.33, 2.1, 1.3], [9.0, 8.94, 10.19], [6.65, 9.69, 1.93], [4.41, 3.65, 9.43], [8.95, 0.21, 4.98], [6.69, 0.36, 10.36], [8.24, 3.48, 11.34], [5.94, 4.99, 3.71], [0.95, 5.26, 3.97]], "O": [[4.71, 9.19, 1.06], [8.8, 2.32, 3.65], [5.45, 5.63, 7.74], [2.65, 4.75, 8.62], [3.03, 6.56, 6.41], [6.68, 8.06, 6.88], [10.5, 0.97, 8.21], [9.01, 4.06, 9.39], [9.92, 7.59, 8.72], [4.63, 1.2, 5.88], [11.52, 0.99, 0.11], [1.77, 3.82, 5.51], [10.52, 10.56, 10.21], [4.71, 4.02, 0.52], [7.02, 4.13, 5.43], [5.14, 10.06, 9.84], [0.77, 2.74, 1.99], [6.92, 7.86, 9.59], [11.22, 6.02, 5.43], [5.76, 2.91, 7.87], [6.28, 4.98, 10.38], [1.37, 7.42, 3.27], [6.47, 1.61, 0.58], [6.92, 1.09, 4.81], [7.6, 10.17, 5.27], [5.76, 10.82, 7.26], [10.25, 3.54, 7.11], [8.86, 1.66, 1.3], [1.01, 4.87, 11.42], [0.13, 2.62, 9.81], [8.66, 8.4, 1.8], [4.23, 6.96, 10.77], [4.11, 6.2, 1.95], [7.87, 10.2, 8.88], [0.77, 8.21, 7.15], [8.88, 6.33, 6.5], [11.49, 7.7, 11.43], [2.83, 2.17, 7.39], [6.75, 6.42, 1.28], [1.74, 0.9, 5.16], [4.62, 3.6, 5.27], [7.99, 2.0, 6.98], [8.99, 5.96, 11.58], [11.37, 9.64, 2.2], [10.32, 3.55, 0.68], [8.42, 11.26, 2.95], [10.8, 3.99, 3.61], [5.88, 0.07, 2.6], [5.46, 6.92, 4.83], [0.27, 5.81, 8.11], [4.48, 1.36, 9.76], [2.19, 8.46, 1.16], [8.5, 1.69, 10.01], [8.17, 5.64, 3.36], [2.58, 2.49, 11.43], [3.12, 10.32, 3.65], [9.92, 8.73, 5.99], [10.66, 6.57, 2.22], [4.4, 8.39, 7.84], [6.13, 2.89, 2.77], [10.88, 0.76, 2.92], [3.25, 2.07, 3.42], [1.62, 11.57, 9.39], [7.53, 10.5, 0.23]], "Ta": [[11.51, 0.51, 9.82], [7.29, 1.43, 2.52], [8.75, 6.58, 1.77], [3.0, 2.36, 5.35], [10.42, 2.57, 2.4], [5.14, 5.87, 0.45], [6.13, 2.57, 6.11], [6.18, 9.33, 8.39], [4.86, 6.97, 6.62], [0.36, 7.99, 1.68], [0.84, 3.02, 0.07], [10.75, 7.32, 6.95], [9.26, 2.42, 8.27]]}}, "density": {"method": "The volume that VASP's r²SCAN+rVV10 gave after the learned potential's quench.", "known_error": "It was 4% from the measured density (root mean square) in 45 oxide glasses and dense films.", "g_per_cm3": 8.29}, "thermal_conductivity": {"method": "Calculated by the harmonic theory of Allen and Feldman, in r²SCAN+rVV10 without spin, by our plane-wave PAW DFT code. That relaxed the cell's atoms again at its volume, to 0.003 eV/Å, and found its force constants by perturbation theory, at 500 eV and Γ. They were interpolated to 4×4×4 wavevectors, with the long-ranged forces of the Born charges. A mode's diffusivity sums its couplings to the others by the heat flux, and we gave that sum's delta function a Gaussian's standard deviation of 0.89 meV, which is four spacings of the lower half of the modes. The modes have Bose–Einstein statistics, and the structure is frozen at every temperature. Anharmonicity, the long free paths of sound waves, any electrons' heat and a film's interfaces are left out.", "known_error": "It usually reads low, and it failed its check on films. For about 55 bulk oxide glasses at room temperature, it gave a median 0.8 of the measured value, and 0.65 to 1.1 for eight in ten. About a quarter of those were measured as diffusivities, which we multiplied by our own heat capacities. For 19 oxide and nitride films the median was 0.8 too, but that range was 0.5 to 1.6, and it predicted the changes between one laboratory's films no better than assuming none. In–Zn and In–Ga–Zn oxides read 0.45 to 0.75, and no oxide of Hf or Zr could be checked. Other temperatures are nearly unchecked, and the cold values can be much lower still, as Si₃N₄'s was at 100 K.", "cautions": ["Some of these results are doubtful; see the notes after them."], "at_300_k_w_per_m_k": 0.579, "along_x_y_and_z_at_300_k_w_per_m_k": [0.644, 0.566, 0.526], "by_temperature_w_per_m_k": {"100 K": 0.315, "150 K": 0.412, "200 K": 0.486, "250 K": 0.54, "300 K": 0.579, "400 K": 0.627, "500 K": 0.654, "600 K": 0.67}, "notes_on_the_results": {"cautions": ["In this cell, the Bragg reflections are near or over our limit for a glass, so there may be some crystalline order.", "In this cell, some interpolated modes away from Γ are imaginary, and are left out."]}}, "dielectric_response": {"method": "Perturbation theory in r²SCAN+rVV10 by our DFT code, on a shifted 2×2×2 mesh, with the ions' part from the harmonic modes at Γ. One soft mode can dominate that part in a cell.", "known_error": "These weren't themselves checked against measurements. In 356 oxide cells both constants were a median 2% above those of a method in VASP, whose static constant erred by about 25% against measured oxides. That one was 1.6 to 1.8 times too high for five of nine films with much La or Zr, and only 0.4 to 0.6 of the four highest measured constants, those of Nb₂O₅, SrTa₂O₆, LaLuO₃ and a bismuth borate.", "electronic_dielectric_constant": 4.89, "static_dielectric_constant": 105.0, "mean_born_charges_e": {"Bi": 4.31, "O": -2.59, "Ta": 5.79}}, "run_times": ["r²SCAN+rVV10 relaxation, perturbation theory with a field and Allen–Feldman sums in our DFT code (98 atoms): 672 s on 16 vCPUs (AMD EPYC)."]}